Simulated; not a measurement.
{"formula": "PdSeS", "space_group": "P2_12_12_1", "property": "infrared spectrum", "method": {"name": "r²SCAN+rVV10, from the harmonic vibrations at Γ and the Born charges, with the response to a field in r²SCAN", "program": "dft", "known_error": "In our tests of r²SCAN on 200 measured infrared and Raman lines of 41 crystals, half of the frequencies were within 1.6% and nine in ten within 7%, soft ones worst, but no intensity was compared with a measurement."}, "notes": ["By symmetry, the optical modes are 9A, seen in Raman spectra alone; and 8B1 + 8B2 + 8B3, seen in both Raman and infrared spectra.", "Only a few kinds of bond are examined in naming a mode's motion, so it may also stretch others.", "The lines are at their harmonic, transverse frequencies. Stability away from Γ wasn't calculated. Intensities are areas, averaged over directions and for a mole of the formula as it's written. A relative one has the largest as 100, and is null where symmetry forbids the line. Brackets give the direction of the field that is absorbed. Only the main shares of the kinetic energy are given."], "caution": "Some of these results are doubtful; see the notes after them.", "values": {"infrared_active_lines": 24, "strongest_line_cm-1": null}, "structure": {"cell": {"a": 5.621, "b": 5.73, "c": 7.647}, "sites": [["Pd", "4a", 0.0207, 0.0075, 0.4997], ["Se", "4a", 0.1239, 0.6139, 0.4061], ["S", "4a", 0.0933, 0.8838, 0.9177]], "relaxed_in": "r²SCAN+rVV10", "starting_structure": "a calculated one from the Materials Project"}, "ground_state": {"method": "r²SCAN+rVV10", "program": "dft", "energy_above_hull_meV_per_atom": 14, "magnetic_order": "none"}, "notes_on_the_results": {"notes": ["In r²SCAN+rVV10 the gap is only 0.12 eV, under the 0.3 eV that we ask of an infrared spectrum. So the spectrum's numbers are only as calculated, and none but the number of lines counts as a value.", "The Born charges, as means over directions and each element's atoms, are −0.53 for Pd, 0.63 for Se and −0.09 for S. A line's dipole needn't follow from the mean Born charges, since their principal values run from −0.92 to 0.17 for Pd, from −0.05 to 1.63 for Se and from −0.69 to 0.73 for S.", "The remaining notes are on the crystal's structure and ground state.", "In r²SCAN+rVV10, a gap as narrow as this crystal's is often half the real one, or less."]}, "run_times": {"this_property": ["r²SCAN+rVV10 finite-difference Γ-point phonons with their ground state (12 atoms, 96 k-points): 2.7 min on 16 vCPUs (Intel Xeon).", "r²SCAN DFPT permittivity and Born charges with their ground state (12 atoms, 96 k-points, further k-points of its own for the field's response): 70 s on 16 vCPUs (Intel Xeon).", "Together these used 62 vCPU-minutes."]}}